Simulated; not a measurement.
{"formula": "Rb2NaNiCl6", "space_group": "P-3m1", "property": "magnetic ground state among collinear orders", "method": {"name": "r²SCAN+U+rVV10 (U = 2.4 eV on Ni)", "program": "dft", "known_error": "On oxides and halides with a U in our tests, it told rightly whether a magnet has a net moment or is an antiferromagnet in 158 of 184, missed measured ordered moments by 0.3 μB on average, and gave an order to 10 of 11 that really have none. Its competing phases and elements may have used any of our builds. Put on one zero, their energies agreed within 0.13 meV per atom in nine of ten, but about one magnetic run in fifty ended in another state."}, "notes": ["The moments are spins alone, and a site's is that within a sphere whose radius is about 0.4 of its atom's shortest bond.", "The polarisation is averaged over about 0.1 eV."], "caution": "Some of these results are doubtful; see the notes after them.", "values": {"magnetic_order": "ferromagnetic", "kind_of_order_is_decided_in_this_method": false, "net_moment_μB_per_formula_unit": 1.0, "magnetisation_T": 0.045, "site_moments_μB": {"Ni": 1.37, "Cl": -0.05}, "spin_polarisation_at_fermi_level_percent": 100, "whole_band_gap_of_the_insulating_spin_eV": 2.82, "list_of_orders": [{"order": "parallel spins", "energy_meV_per_magnetic_atom": 0}, {"order": "spins opposed in all of the Ni–Ni pairs at 6.41 Å and none at 6.84 Å", "energy_meV_per_magnetic_atom": 0.2}, {"order": "spins opposed in none of the Ni–Ni pairs at 6.41 Å and 1/3 at 6.84 Å", "energy_meV_per_magnetic_atom": 36}, {"order": "spins opposed in none of the Ni–Ni pairs at 6.41 Å and 2/3 at 6.84 Å", "energy_meV_per_magnetic_atom": 74}]}, "structure": {"cell": {"a": 6.836, "c": 6.409}, "sites": [["Rb", "2d", "1/3", "2/3", 0.285], ["Na", "1a", 0, 0, 0], ["Ni", "1b", 0, 0, 0.5], ["Cl", "6i", 0.163, 0.837, 0.7112]], "relaxed_in": "r²SCAN+U+rVV10 (U = 2.4 eV on Ni)", "starting_structure": "a calculated one, made by putting other elements into a structure from the Materials Project or the Crystallography Open Database and relaxing it with the learned potential PET-OMat"}, "ground_state": {"method": "r²SCAN+U+rVV10", "program": "dft", "energy_above_hull_meV_per_atom": 72}, "notes_on_the_results": {"notes": ["By their coarse meshes of k-points, the list's energies can be several meV off.", "The magnetic order is undecided, since the lowest states are too close to rank with confidence. One of them has opposed spins and no net moment, and the values are for another.", "This is the lowest state found from eight collinear starts. The list's distances and energies, per Ni, are from rougher runs with fewer k-points, on the structure relaxed from parallel spins. With the full k-points, and relaxed only where that promised a gain, the best other state lies 0.1 meV per Ni higher. The list leaves out further states, from +75 up.", "The electrons with a U may settle in several states, and this is the lowest that a search found in this cell.", "It is a half-metal, with its gap in the minority spin.", "The crystal comes out as a metal with its U, which suits insulators: a U favours moments, and an order of charges or orbitals that would open a gap can be missed."]}}